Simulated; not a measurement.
{"formula": "BiSnSe", "space_group": "R3m", "property": "Bader charges", "method": {"name": "r²SCAN+rVV10, with Bader's analysis of the density", "program": "our DFT code", "known_error": "In our tests on over 100 crystals, our DFT code's and VASP's mean charges of an element differed by 0.01 e in the median, and by about 0.3 e at most, in perchlorates, where our DFT code's match a calculation with all the electrons."}, "notes": ["Sites are numbered by element in the order of the structure's list, and are given only where an element's atoms differ by 0.05 e or more.", "A Bader charge is not an oxidation state: in a salt it's usually smaller, and in an alloy it also counts how the atoms share the space.", "Our own script averages the atoms' charges, and gives any maximum of the density on a bond between two like atoms of a non-metal or metalloid to those atoms.", "Electrons between the atoms, as in an electride, count as an atom's unless the density has a maximum there.", "The values leave out spin–orbit coupling."], "caution": "The crystal's structure or ground state is in some doubt; see the notes after the results.", "values": {"mean_charges_e": {"Bi": 0.05, "Sn": 0.8, "Se": -0.85}, "charges_of_unlike_sites_e": {"Bi1": -0.15, "Bi2": 0.24, "Sn1": 0.71, "Sn2": 0.88}, "mean_basin_volumes_Å3": {"Bi": 34.5, "Sn": 27.0, "Se": 31.8}}, "structure": {"cell": {"a": 4.211, "c": 36.465}, "sites": [["Bi", "3a", 0, 0, 0], ["Bi", "3a", 0, 0, 0.2848], ["Sn", "3a", 0, 0, 0.4082], ["Sn", "3a", 0, 0, 0.843], ["Se", "3a", 0, 0, 0.1151], ["Se", "3a", 0, 0, 0.5483]], "relaxed_in": "r²SCAN+rVV10", "starting_structure": "a calculated one from the Alexandria database"}, "ground_state": {"method": "r²SCAN+rVV10", "program": "our DFT code", "energy_above_hull_meV_per_atom": 87, "magnetic_order": "none"}, "notes_on_the_results": {"notes": ["The remaining notes are on the crystal's structure and ground state.", "The ground state's bands, in r²SCAN+rVV10, touch or overlap only slightly, and that functional can close a real gap.", "Spin–orbit coupling takes the ground state's density of states at the Fermi level from 0.10 to 0.20 per eV per atom."]}, "run_times": {"this_property": ["Our DFT code, r²SCAN+rVV10 single point with Bader charges (6 atoms, 675 k-points): 65 s on 4 vCPUs (Intel Xeon)."]}}